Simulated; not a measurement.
{"material": "amorphous Hf₀.₇B₀.₃O₁.₈₅ on monolayer WSe₂", "family": "amorphous insulators on monolayer channels", "design": {"channel": "WSe2", "host": "Hf", "guest": "B", "share": 0.3, "nitrogen": 0}, "what": "one periodic stack of amorphous Hf₀.₇B₀.₃O₁.₈₅ and monolayer WSe₂, with two interfaces", "formula": "Hf32W12B14H8O89Se24", "method": "A stack is periodic, with one perfect trigonal prismatic sheet of 12 formula units between the two faces of a film of the insulator. The film was melted and quenched alone by the learned potential PET-MAD, with every mass set to 25 u, and four hydrogens on each face, which extra anions balance (two H₂O in an oxide). Restraints kept it within 21 Å, the anions apart, and each hydrogen on an anion near its face. That potential, with D3's dispersion, laid the sheet on the film and set the stack's height. Then r²SCAN+rVV10 relaxed its atoms for up to about eight steps at Γ, and r²SCAN at one other k-point lined up the sheet and the film's middle by the potentials at their atoms. The insulator's edges are medians over 6 cells of the glass alone, which PET-MAD quenched and r²SCAN relaxed. They are from PBE0 with 1/ε∞ of exact exchange, in one snapshot of PET-MAD's zero-point and 300 K vibrations. The sheet is cut from the 2H crystal, as r²SCAN+rVV10 relaxes that. Its edges are the free sheet's in HSE06, each moved as spin–orbit coupling moves r²SCAN's. The code is our DFT code, but for the crystal, the spin–orbit shifts and the glass's ε∞, which are VASP's.", "check_against_measurements": {"summary": "This method failed its check, against 20 barriers for holes by photoemission on MoS₂ and WS₂ of one or more layers. A change of insulator was 1.31 eV off (root mean square), where 0.5 was allowed and predicting no change gives 1.28. The values were 1.0 eV off, and the worst, one each of TiO₂ and ZnO, 2.5 eV. Three changes of channel on silica were 0.95 eV off, against 0.57. Six conduction edges by internal photoemission were from 0.4 eV too low to 1.4 eV too high. These figures are from before hydrogen was tethered to the anions in the melt. The channel's gap, which the barrier for electrons subtracts, is unchecked, as are the density, the permittivity and the bonds.", "properties": {}}, "caveats": ["The barriers rest on the dipoles of the film's faces, which the potential and the assumed amount of hydrogen set, and the standard errors leave that out. The potential feels no long-range field, and nothing keeps a film unpolarised. So a stack's barriers are for the film's middle, between faces whose own can differ by 2 eV. An insulator that is grown on a sheet may meet it quite differently, and its screening of the sheet's gap isn't included.", "A stack has a gap if r²SCAN gives it over 0.3 eV at its one k-point. The others are averaged in, and the mean is unsound if they are the majority.", "By our own rule, a cell is partly crystallised if its cations' strongest Bragg peak is over half a perfect crystal's. Glassy ones have 0.15 to 0.4 of it, and some lie between.", "The hybrid's gaps of these glasses can miss those of real films by about 2 eV either way. Silica's is 9.9 eV against a measured 8.9 (Afanas'ev and Stesmans, 2000).", "The quick quench leaves defects in some films, such as molecules of water, or silicon with under four anions."], "this_stack": {"electron_barrier_ev": 1.485, "hole_barrier_ev": 3.576, "r2scan_gap_at_one_k_point_ev": 2.302}, "mean_of_all_stacks": {"electron_barrier_ev": 1.556, "hole_barrier_ev": 3.497, "percent_with_a_gap": 100.0}, "partly_crystallised": false, "strongest_bragg_peak_of_the_cations": 0.197, "closest_pair_across_without_hydrogen": {"atoms": "Se–O", "angstrom": 3.01}, "hydrogens_on_no_anion": 0, "quench_ps": 14.4, "structure_from_learned_potential": {"lattice_angstrom": [[11.424, 0.0, 0.0], [-5.712, 9.894, 0.0], [0.0, 0.0, 26.059]], "sites_fractional": [["W", 0.175, 0.6696, 0.0488], ["Se", 0.8422, 0.3362, 0.9848], ["Se", 0.8409, 0.3355, 0.1128], ["W", 0.3421, 0.0027, 0.0483], ["Se", 0.0086, 0.6688, 0.9845], ["Se", 0.0084, 0.6701, 0.1124], ["W", 0.1751, 0.1695, 0.0485], ["Se", 0.8421, 0.8362, 0.9843], ["Se", 0.8437, 0.8373, 0.1114], ["W", 0.3416, 0.5026, 0.049], ["Se", 0.0091, 0.1704, 0.9846], ["Se", 0.0081, 0.1689, 0.1126], ["W", 0.5088, 0.8369, 0.0486], ["Se", 0.1744, 0.5019, 0.9857], ["Se", 0.1751, 0.5029, 0.1128], ["W", 0.5087, 0.3356, 0.0487], ["Se", 0.1759, 0.0036, 0.9842], ["Se", 0.1754, 0.0026, 0.1121], ["W", 0.6768, 0.6697, 0.0488], ["Se", 0.3422, 0.3368, 0.9851], ["Se", 0.3419, 0.336, 0.1125], ["W", 0.8424, 0.0037, 0.0482], ["Se", 0.5101, 0.6695, 0.9859], ["Se", 0.5096, 0.6703, 0.1123], ["W", 0.6749, 0.1694, 0.0484], ["Se", 0.3418, 0.8355, 0.9845], ["Se", 0.3423, 0.8366, 0.1125], ["W", 0.842, 0.5027, 0.0487], ["Se", 0.5086, 0.1696, 0.9845], ["Se", 0.5083, 0.1688, 0.1124], ["W", 0.0095, 0.8363, 0.0479], ["Se", 0.6756, 0.5026, 0.985], ["Se", 0.6752, 0.5026, 0.1126], ["W", 0.0078, 0.3357, 0.0491], ["Se", 0.6753, 0.0029, 0.9845], ["Se", 0.6754, 0.0034, 0.1119], ["O", 0.2984, 0.0953, 0.7132], ["O", 0.6225, 0.1935, 0.3051], ["Hf", 0.1273, 0.03, 0.6527], ["B", 0.5356, 0.3133, 0.8493], ["O", 0.9032, 0.9618, 0.8056], ["O", 0.5296, 0.2718, 0.4297], ["O", 0.406, 0.1469, 0.5205], ["O", 0.7344, 0.8552, 0.4149], ["O", 0.0446, 0.8861, 0.5933], ["B", 0.1355, 0.9094, 0.3686], ["O", 0.8692, 0.1651, 0.824], ["O", 0.2514, 0.1477, 0.8172], ["O", 0.9297, 0.5194, 0.4492], ["O", 0.3045, 0.9749, 0.8015], ["Hf", 0.8226, 0.884, 0.3519], ["O", 0.395, 0.8219, 0.7387], ["O", 0.6401, 0.2276, 0.5466], ["B", 0.3365, 0.0962, 0.8242], ["O", 0.147, 0.3441, 0.737], ["O", 0.9677, 0.0554, 0.6407], ["O", 0.8534, 0.8206, 0.275], ["O", 0.1076, 0.8599, 0.6815], ["O", 0.5787, 0.492, 0.6133], ["O", 0.8242, 0.6914, 0.3689], ["O", 0.3349, 0.9356, 0.4683], ["B", 0.7528, 0.6825, 0.263], ["O", 0.1016, 0.2713, 0.5843], ["O", 0.0387, 0.0313, 0.5293], ["O", 0.8633, 0.6416, 0.5811], ["Hf", 0.7561, 0.4713, 0.6231], ["O", 0.2382, 0.253, 0.6662], ["Hf", 0.6676, 0.2575, 0.3769], ["B", 0.3789, 0.7089, 0.7623], ["O", 0.2703, 0.3068, 0.391], ["O", 0.2644, 0.9801, 0.3517], ["O", 0.9247, 0.3903, 0.7459], ["O", 0.2696, 0.1127, 0.5955], ["O", 0.9901, 0.1865, 0.4513], ["O", 0.0645, 0.0674, 0.7347], ["O", 0.7379, 0.2339, 0.4496], ["O", 0.74, 0.4543, 0.3614], ["Hf", 0.0604, 0.5452, 0.7073], ["O", 0.8178, 0.3415, 0.6031], ["Hf", 0.5467, 0.6472, 0.6116], ["O", 0.6925, 0.4121, 0.6962], ["Hf", 0.9382, 0.6882, 0.4385], ["B", 0.8793, 0.1786, 0.3342], ["Hf", 0.7954, 0.1901, 0.7567], ["O", 0.0355, 0.7966, 0.8274], ["O", 0.7962, 0.9586, 0.2158], ["O", 0.518, 0.8935, 0.2612], ["Hf", 0.3761, 0.3301, 0.5964], ["O", 0.8813, 0.6164, 0.776], ["Hf", 0.9613, 0.1524, 0.5276], ["O", 0.3478, 0.4943, 0.6043], ["Hf", 0.9489, 0.3568, 0.4437], ["Hf", 0.6914, 0.4814, 0.7672], ["B", 0.7803, 0.8439, 0.2338], ["Hf", 0.2625, 0.8979, 0.7288], ["O", 0.4406, 0.756, 0.5868], ["O", 0.008, 0.3609, 0.5177], ["O", 0.4713, 0.3285, 0.7478], ["Hf", 0.5109, 0.2117, 0.7022], ["Hf", 0.062, 0.2636, 0.6619], ["O", 0.8351, 0.1591, 0.2841], ["Hf", 0.6164, 0.7101, 0.4632], ["Hf", 0.4842, 0.5636, 0.8442], ["O", 0.5119, 0.9846, 0.5378], ["O", 0.4925, 0.4001, 0.8652], ["O", 0.473, 0.7133, 0.7932], ["Hf", 0.4397, 0.8304, 0.6587], ["Hf", 0.2652, 0.2398, 0.7528], ["O", 0.2728, 0.8935, 0.5697], ["O", 0.9466, 0.5803, 0.6601], ["O", 0.1138, 0.7091, 0.7604], ["Hf", 0.081, 0.735, 0.611], ["O", 0.2745, 0.7068, 0.4398], ["B", 0.7527, 0.2382, 0.5695], ["O", 0.5166, 0.2594, 0.6267], ["O", 0.6565, 0.8544, 0.3158], ["O", 0.8663, 0.2674, 0.3661], ["O", 0.7878, 0.1388, 0.5599], ["O", 0.0986, 0.4516, 0.6466], ["Hf", 0.8731, 0.8174, 0.545], ["O", 0.1044, 0.7878, 0.391], ["B", 0.0085, 0.7066, 0.789], ["O", 0.5255, 0.0534, 0.3999], ["Hf", 0.6411, 0.9135, 0.5548], ["O", 0.3315, 0.4363, 0.7892], ["O", 0.5039, 0.5297, 0.4364], ["Hf", 0.6903, 0.8075, 0.7865], ["O", 0.0427, 0.9558, 0.3699], ["B", 0.2319, 0.5735, 0.4514], ["O", 0.3598, 0.3482, 0.5235], ["O", 0.663, 0.3693, 0.8287], ["Hf", 0.1956, 0.0005, 0.519], ["O", 0.227, 0.729, 0.6639], ["O", 0.2591, 0.583, 0.7503], ["Hf", 0.3371, 0.7858, 0.5165], ["Hf", 0.3437, 0.8816, 0.3919], ["O", 0.8036, 0.9487, 0.5159], ["O", 0.279, 0.5666, 0.5009], ["Hf", 0.4462, 0.0829, 0.5871], ["O", 0.6233, 0.608, 0.7734], ["Hf", 0.5378, 0.1222, 0.4752], ["O", 0.4569, 0.1728, 0.8498], ["O", 0.7491, 0.8353, 0.6109], ["O", 0.1451, 0.4683, 0.4234], ["O", 0.624, 0.7012, 0.5413], ["O", 0.8688, 0.1674, 0.6894], ["B", 0.246, 0.4574, 0.7605], ["B", 0.7623, 0.5713, 0.3417], ["B", 0.5357, 0.852, 0.3094], ["O", 0.5221, 0.8143, 0.4879], ["O", 0.7931, 0.7029, 0.4785], ["O", 0.6179, 0.169, 0.7471], ["Hf", 0.1042, 0.146, 0.4044], ["O", 0.7025, 0.9717, 0.7475], ["O", 0.7215, 0.5733, 0.2904], ["O", 0.8498, 0.8636, 0.7259], ["O", 0.6968, 0.7077, 0.2202], ["Hf", 0.3976, 0.3327, 0.449], ["B", 0.9485, 0.9675, 0.7547], ["O", 0.6273, 0.9793, 0.6322], ["O", 0.1483, 0.6409, 0.5613], ["O", 0.4363, 0.8152, 0.3452], ["O", 0.9335, 0.0987, 0.3501], ["Hf", 0.7714, 0.958, 0.6729], ["O", 0.3424, 0.5618, 0.8869], ["O", 0.0438, 0.8131, 0.4969], ["O", 0.216, 0.1138, 0.4545], ["O", 0.6505, 0.7422, 0.8575], ["O", 0.4201, 0.0023, 0.6665], ["Hf", 0.1682, 0.4748, 0.5663], ["O", 0.5507, 0.7433, 0.6792], ["H", 0.8172, 0.0322, 0.2405], ["H", 0.5567, 0.1038, 0.2942], ["H", 0.4268, 0.8757, 0.2573], ["H", 0.7675, 0.1875, 0.2799], ["H", 0.3361, 0.6392, 0.897], ["H", 0.9164, 0.2368, 0.8483], ["H", 0.1314, 0.8625, 0.8296], ["H", 0.9134, 0.0483, 0.8196]]}, "structure_after_r2scan": {"lattice_angstrom": [[11.424, 0.0, 0.0], [-5.712, 9.894, 0.0], [0.0, 0.0, 26.059]], "sites_fractional": [["W", 0.1746, 0.6503, 0.042], ["Se", 0.842, 0.3174, 0.9776], ["Se", 0.8403, 0.3165, 0.106], ["W", 0.3419, 0.9841, 0.0411], ["Se", 0.0084, 0.6502, 0.9775], ["Se", 0.0082, 0.6511, 0.1058], ["W", 0.175, 0.1507, 0.0416], ["Se", 0.8417, 0.8171, 0.9772], ["Se", 0.8431, 0.8182, 0.1054], ["W", 0.3413, 0.4835, 0.0421], ["Se", 0.0081, 0.151, 0.9776], ["Se", 0.0078, 0.1495, 0.1058], ["W", 0.5087, 0.8172, 0.0412], ["Se", 0.1732, 0.4823, 0.9787], ["Se", 0.1746, 0.4838, 0.1063], ["W", 0.5082, 0.3175, 0.0416], ["Se", 0.1751, 0.9845, 0.977], ["Se", 0.1756, 0.984, 0.1053], ["W", 0.6763, 0.6509, 0.042], ["Se", 0.3412, 0.3177, 0.9776], ["Se", 0.3415, 0.3168, 0.1059], ["W", 0.8412, 0.9837, 0.0414], ["Se", 0.5095, 0.6489, 0.9784], ["Se", 0.5089, 0.6512, 0.1058], ["W", 0.6746, 0.1504, 0.0413], ["Se", 0.3411, 0.8161, 0.9773], ["Se", 0.3425, 0.8179, 0.1054], ["W", 0.8418, 0.4839, 0.0419], ["Se", 0.5087, 0.1515, 0.9773], ["Se", 0.508, 0.1503, 0.1054], ["W", 0.0087, 0.8176, 0.0413], ["Se", 0.6759, 0.4844, 0.9778], ["Se", 0.675, 0.4837, 0.106], ["W", 0.0074, 0.3166, 0.0423], ["Se", 0.675, 0.9838, 0.9769], ["Se", 0.6742, 0.9838, 0.1052], ["O", 0.2997, 0.1008, 0.7148], ["O", 0.626, 0.1979, 0.3076], ["Hf", 0.1267, 0.0348, 0.6543], ["B", 0.538, 0.316, 0.8496], ["O", 0.9051, 0.9708, 0.807], ["O", 0.5285, 0.2739, 0.4312], ["O", 0.4059, 0.1512, 0.522], ["O", 0.7326, 0.8567, 0.4164], ["O", 0.0456, 0.8914, 0.595], ["B", 0.135, 0.9142, 0.3717], ["O", 0.8699, 0.1706, 0.8268], ["O", 0.2507, 0.1541, 0.8188], ["O", 0.9316, 0.5254, 0.4533], ["O", 0.2985, 0.9778, 0.8036], ["Hf", 0.8221, 0.8889, 0.3536], ["O", 0.394, 0.8268, 0.7408], ["O", 0.64, 0.2323, 0.5485], ["B", 0.3342, 0.1005, 0.8261], ["O", 0.1471, 0.3481, 0.7392], ["O", 0.967, 0.06, 0.6417], ["O", 0.8461, 0.8205, 0.277], ["O", 0.1076, 0.8652, 0.6831], ["O", 0.5782, 0.4966, 0.6156], ["O", 0.8233, 0.6962, 0.3709], ["O", 0.3341, 0.9397, 0.4704], ["B", 0.7478, 0.6817, 0.2649], ["O", 0.1023, 0.2763, 0.5871], ["O", 0.0395, 0.036, 0.531], ["O", 0.8624, 0.6467, 0.5832], ["Hf", 0.7557, 0.4747, 0.6253], ["O", 0.2382, 0.258, 0.6679], ["Hf", 0.6689, 0.261, 0.3782], ["B", 0.3789, 0.713, 0.7636], ["O", 0.2699, 0.3125, 0.3948], ["O", 0.2643, 0.987, 0.3553], ["O", 0.9254, 0.3915, 0.7463], ["O", 0.2704, 0.1172, 0.5975], ["O", 0.9927, 0.1922, 0.4548], ["O", 0.0655, 0.0731, 0.7356], ["O", 0.7386, 0.2398, 0.4517], ["O", 0.7437, 0.46, 0.3645], ["Hf", 0.0589, 0.5502, 0.7098], ["O", 0.816, 0.3427, 0.6064], ["Hf", 0.5471, 0.652, 0.6135], ["O", 0.6925, 0.4171, 0.698], ["Hf", 0.9367, 0.6916, 0.4404], ["B", 0.8838, 0.1866, 0.3364], ["Hf", 0.7943, 0.193, 0.7599], ["O", 0.0245, 0.805, 0.824], ["O", 0.7925, 0.9535, 0.2139], ["O", 0.5309, 0.9289, 0.2663], ["Hf", 0.3748, 0.3348, 0.5993], ["O", 0.8815, 0.6119, 0.7754], ["Hf", 0.962, 0.1562, 0.5307], ["O", 0.3478, 0.4997, 0.6065], ["Hf", 0.9485, 0.3616, 0.4469], ["Hf", 0.6883, 0.4826, 0.7698], ["B", 0.7771, 0.8408, 0.2336], ["Hf", 0.2621, 0.903, 0.7308], ["O", 0.4414, 0.7613, 0.589], ["O", 0.0066, 0.3648, 0.5208], ["O", 0.4727, 0.3325, 0.7497], ["Hf", 0.5117, 0.2166, 0.7033], ["Hf", 0.0605, 0.2684, 0.6649], ["O", 0.8492, 0.1723, 0.2854], ["Hf", 0.6154, 0.7122, 0.4655], ["Hf", 0.4839, 0.5704, 0.8459], ["O", 0.5111, 0.9888, 0.5397], ["O", 0.4992, 0.408, 0.8627], ["O", 0.4756, 0.7174, 0.7929], ["Hf", 0.4397, 0.8351, 0.6608], ["Hf", 0.2672, 0.2455, 0.7546], ["O", 0.2726, 0.898, 0.5715], ["O", 0.9459, 0.584, 0.6616], ["O", 0.115, 0.7153, 0.7623], ["Hf", 0.0806, 0.7395, 0.613], ["O", 0.2766, 0.7116, 0.4415], ["B", 0.7521, 0.2418, 0.5717], ["O", 0.5174, 0.2647, 0.6281], ["O", 0.6581, 0.8665, 0.318], ["O", 0.869, 0.2736, 0.3686], ["O", 0.7869, 0.1426, 0.5615], ["O", 0.0991, 0.4564, 0.6491], ["Hf", 0.8731, 0.8214, 0.5471], ["O", 0.1035, 0.791, 0.3932], ["B", 0.0055, 0.7104, 0.7885], ["O", 0.5269, 0.0559, 0.4025], ["Hf", 0.6416, 0.9192, 0.5569], ["O", 0.3376, 0.4438, 0.7883], ["O", 0.5055, 0.5299, 0.4404], ["Hf", 0.6914, 0.8136, 0.7892], ["O", 0.0412, 0.959, 0.3732], ["B", 0.2314, 0.578, 0.4535], ["O", 0.3554, 0.3499, 0.5264], ["O", 0.6659, 0.3662, 0.8293], ["Hf", 0.1954, 0.0037, 0.5209], ["O", 0.2265, 0.7345, 0.6658], ["O", 0.2583, 0.5875, 0.7522], ["Hf", 0.338, 0.7904, 0.5185], ["Hf", 0.3437, 0.8864, 0.394], ["O", 0.804, 0.9528, 0.5181], ["O", 0.2784, 0.5711, 0.5031], ["Hf", 0.4454, 0.0875, 0.5889], ["O", 0.6284, 0.6155, 0.7765], ["Hf", 0.539, 0.1275, 0.4769], ["O", 0.4553, 0.1761, 0.8511], ["O", 0.7481, 0.8404, 0.6124], ["O", 0.1436, 0.4729, 0.4255], ["O", 0.6235, 0.7042, 0.5432], ["O", 0.8685, 0.1697, 0.6927], ["B", 0.248, 0.4627, 0.7617], ["B", 0.7613, 0.5752, 0.3441], ["B", 0.5398, 0.8689, 0.3119], ["O", 0.5229, 0.8185, 0.4903], ["O", 0.7933, 0.7087, 0.4805], ["O", 0.6179, 0.172, 0.7475], ["Hf", 0.1042, 0.1513, 0.4068], ["O", 0.7017, 0.9762, 0.7492], ["O", 0.7166, 0.5741, 0.2934], ["O", 0.8509, 0.8692, 0.7277], ["O", 0.6954, 0.7043, 0.2206], ["Hf", 0.3959, 0.3324, 0.4523], ["B", 0.9498, 0.9738, 0.7565], ["O", 0.6275, 0.9852, 0.6343], ["O", 0.1494, 0.6458, 0.5639], ["O", 0.4345, 0.8211, 0.3457], ["O", 0.9338, 0.1038, 0.3532], ["Hf", 0.771, 0.9629, 0.6751], ["O", 0.3289, 0.5637, 0.8797], ["O", 0.0436, 0.8166, 0.4986], ["O", 0.2152, 0.1168, 0.4564], ["O", 0.649, 0.75, 0.8596], ["O", 0.4208, 0.0074, 0.6678], ["Hf", 0.1681, 0.479, 0.5689], ["O", 0.5524, 0.75, 0.6811], ["H", 0.823, 0.0314, 0.2367], ["H", 0.5832, 0.1106, 0.2908], ["H", 0.4398, 0.9102, 0.2608], ["H", 0.7938, 0.2128, 0.2778], ["H", 0.3119, 0.6326, 0.8925], ["H", 0.8923, 0.223, 0.8578], ["H", 0.1198, 0.8705, 0.8292], ["H", 0.9164, 0.0571, 0.8218]]}, "definitions": "The barrier for holes is the channel's valence edge less the insulator's, and that for electrons is the insulator's conduction edge less the channel's. By our own rule, the glass's valence edge passes over one filled level for every 20 anions, which in oxides usually puts it 0.2 to 0.7 eV under the highest, and with nitrogen can put it further. Its conduction edge passes over up to as many empty levels that are spread over fewer than ten atoms.", "run_times": ["r²SCAN and HSE06 on the channel in our DFT code, 2 runs (3 to 12 atoms): 24 to 45 s each on 16 vCPUs (AMD EPYC, Intel Xeon).", "melt, quench and vibrations of the glass with PET-MAD, 6 runs (114 atoms): 2,538 to 2,713 s each on 4 vCPUs (AMD EPYC).", "r²SCAN relaxation of the glass in our DFT code, 6 runs (114 atoms): 170 to 969 s each on 16 vCPUs (AMD EPYC, Intel Xeon).", "levels of the glass in our DFT code, once with HSE06 and twice with dielectric-dependent PBE0, 6 runs (114 atoms): 505 to 909 s each on 16 vCPUs (AMD EPYC, Intel Xeon).", "melt and quench of the film with PET-MAD, 16 runs (143 atoms): 2,099 to 2,759 s each on 4 vCPUs (AMD EPYC).", "relaxation of the sheet on the film with PET-MAD and D3, 16 runs (179 atoms): 391 to 828 s each on 4 vCPUs (AMD EPYC, Intel Xeon).", "r²SCAN+rVV10 relaxation of the stack in our DFT code, 16 runs (179 atoms): 109 to 521 s each on 16 vCPUs (AMD EPYC, Intel Xeon)."]}